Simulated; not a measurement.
{"formula": "AuAsSe", "space_group": "Pca2_1", "property": "orbital make-up of the electronic states", "method": {"name": "r²SCAN+rVV10, with Löwdin's projections of the states", "program": "our DFT code", "known_error": "In our tests on 61 crystals, our DFT code and VASP agreed within 0.05 eV on a centre and 1 point on a share nine times in ten, but another choice of orbitals often changes a share by 10 to 60% of itself, and typically moves a centre by 0.1 eV, or by 0.3 for an early metal's d and 0.7 for a metal's p."}, "notes": ["Our DFT code projects the states on free atoms' orbitals, made orthogonal by Löwdin's method, and our own script averages over energy, so counts and shares are approximate.", "A shell's centre is the mean energy of the middle 80% of its filled states, over all its element's atoms, and its marks are the means around their 10% and 90% points. Its count includes its share of the bonds, so a formally empty shell has one too.", "Energies are from the valence-band top, and states are counted down to −12 eV, or −17 for As 4s, As 4p and Se 4p. A shell may have gaps between its marks, so its centre is a mean and needn't be a level. Weight in a distant band can pull a mark far out, and the centre too.", "The shares of the highest filled and the lowest empty state are means over any states that are degenerate with them. Those within 0.3 eV can differ, since a flatter band nearby can outweigh that state.", "The rest of the states lies in shells that aren't named, such as most elements' outer s, or in no orbital, as between the atoms. Most metals' empty p shells aren't projected on, so their neighbours' counts and shares take in part of that weight.", "These states are calculated without spin–orbit coupling, which would split Au 5d and Se 4p.", "The remaining notes are on the crystal's structure and ground state.", "The crystal lies 16 meV per atom above another structure of this formula, one from our own calculations in space group Pbca."], "caution": "The crystal's structure or ground state is in some doubt; see the notes after the results.", "values": {"filled_shells": {"Au 5d": {"electrons_per_atom": 9.4, "centre_eV": -4.74, "lower_mark_eV": -6.3, "upper_mark_eV": -3.1}, "As 4s": {"electrons_per_atom": 1.8, "centre_eV": -10.64, "lower_mark_eV": -14.0, "upper_mark_eV": -3.7}, "As 4p": {"electrons_per_atom": 3.3, "centre_eV": -3.45, "lower_mark_eV": -7.4, "upper_mark_eV": -0.8}, "Se 4p": {"electrons_per_atom": 4.4, "centre_eV": -3.6, "lower_mark_eV": -7.0, "upper_mark_eV": -1.1}}, "shares_within_0.3_eV_of_the_valence_band_top_percent": {"As 4p": 50, "Se 4p": 27, "Au 5d": 12, "As 4s": 3, "the rest": 9}, "shares_within_0.3_eV_of_the_conduction_band_bottom_percent": {"As 4p": 43, "Se 4p": 22, "Au 5d": 20, "As 4s": 5, "the rest": 10}, "shares_of_the_highest_filled_state_percent": {"As 4p": 46, "Se 4p": 31, "Au 5d": 13, "As 4s": 3, "the rest": 8}, "shares_of_the_lowest_empty_state_percent": {"As 4p": 39, "Se 4p": 24, "Au 5d": 20, "As 4s": 5, "the rest": 11}}, "structure": {"cell": {"a": 8.079, "b": 5.978, "c": 5.791}, "sites": [["Au", "4a", 0.0025, 0.2413, 0], ["As", "4a", 0.1003, 0.1348, 0.3932], ["Se", "4a", 0.0964, 0.6386, 0.1003]], "relaxed_in": "r²SCAN+rVV10", "starting_structure": "a calculated one from the Open Quantum Materials Database"}, "ground_state": {"method": "r²SCAN+rVV10", "program": "our DFT code", "energy_above_hull_meV_per_atom": 16, "magnetic_order": "none"}, "notes_on_the_results": {"notes": ["The remaining notes are on the crystal's structure and ground state.", "In r²SCAN+rVV10, a gap as narrow as this crystal's is often half the real one, or less."]}, "run_times": {"this_property": ["Our DFT code, r²SCAN+rVV10 single point with density of states (12 atoms, 100 k-points, 700-point k-mesh for the density of states): 64 s on 16 vCPUs (AMD EPYC)."]}}